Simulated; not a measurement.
{"formula": "RbTmP4O12", "space_group": "P2_1/c", "property": "point defect", "of": {"defect": "interstitial Tm"}, "method": {"name": "r²SCAN supercell at one k-point, searched from several starting structures in PBEsol, corrected for its size, and set against HSE06's band edges, with the 4f electrons of Tm held in the core, as many as Tm³⁺ has", "program": "VASP 6.6.1, with our DFT code for the band edges and the permittivity, and pydefect 0.10.1 for the correction", "known_error": "This sort of defect wasn't checked systematically, but donors' levels deeper than 0.1 eV were 0.4 eV from measured ones on average, and anion vacancies' 0.6 eV; any level at which the 4f shell of Tm gains or loses an electron is missing, and so is any charge that needs one; formation energies were 0.5 eV off for Schottky and Frenkel pairs, nearly all in halides, and a like calculation of neutral oxygen vacancies was 0.8 eV off."}, "notes": ["Charges from +3 to −3 were calculated, in a supercell of 72 atoms whose images lie 8.8 Å apart. There, at one mean-value k-point, away from Γ, VASP relaxed 15 defect structures with PBEsol, and then, with r²SCAN, the best at each charge that the defect held. A relaxation stops, often at its first step in the second functional, once it is predicted to gain under 4 meV more in the first or 8 meV in the second, and that gain is counted. One that runs out of steps may have up to 50 meV left. The size correction (after Kumagai and Oba) uses a static permittivity of 6.1 to 7.3 by axis.", "The remaining notes are on the crystal's structure and ground state.", "Tm is calculated as trivalent, with its 4f electrons held in the core, so their moment and levels are left out. Its PAW file is pslibrary's, regenerated with an added f projector that was set by agreement with VASP.", "Tm's empty 4f level may really lie below the conduction band, and narrow the gap.", "The gap in r²SCAN is usually too narrow, unless a real 4f level lies inside it."], "caution": "Some of these results are doubtful; see the notes after them.", "structure": {"cell": {"a": 10.199, "b": 8.793, "c": 12.685, "beta": 124.13}, "sites": [["Rb", "4e", 0.2331, 0.0629, 0.0428], ["Tm", "4e", 0.3158, 0.7278, 0.8176], ["P", "4e", 0.0248, 0.0241, 0.2802], ["P", "4e", 0.1985, 0.6128, 0.0247], ["P", "4e", 0.3272, 0.1708, 0.3685], ["P", "4e", 0.3906, 0.0919, 0.7424], ["O", "4e", 0.0364, 0.5508, 0.9011], ["O", "4e", 0.0737, 0.5868, 0.7191], ["O", "4e", 0.1349, 0.5933, 0.3016], ["O", "4e", 0.1555, 0.1571, 0.3455], ["O", "4e", 0.1634, 0.7146, 0.0997], ["O", "4e", 0.269, 0.0469, 0.5967], ["O", "4e", 0.2807, 0.2102, 0.756], ["O", "4e", 0.2973, 0.6727, 0.9818], ["O", "4e", 0.3719, 0.0256, 0.3367], ["O", "4e", 0.4249, 0.5427, 0.325], ["O", "4e", 0.4317, 0.2437, 0.4949], ["O", "4e", 0.4745, 0.6773, 0.7429]], "relaxed_in": "r²SCAN", "starting_structure": "a calculated one from the Materials Project"}, "values": {"stable_charges": null, "transition_levels": null, "formation_energy_with_fermi_level_at_valence_band_top_eV": null, "formation_energy_with_fermi_level_in_mid_gap_eV": null}, "ground_state": {"method": "r²SCAN", "program": "our DFT code", "energy_above_hull_meV_per_atom": 0, "magnetic_order_without_4f_moments": "none"}, "notes_on_the_results": {"notes": ["The band edges are HSE06's, by our DFT code, 7.6 eV apart. Aligned by the mean electrostatic potential, HSE06's valence-band top lies 0.85 eV below r²SCAN's, and its conduction-band bottom 0.32 eV above r²SCAN's, whose gap is 6.42 eV with the supercell's settings. The 4f electrons of Tm are held in the core, so any band edge, level or trapping that they would bring is left out. Unless it is said below, a deep level stays put while those edges move, so its depth changes by that edge's shift.", "The defect's levels aren't settled, since at a charge of −3 the whole cell rearranged. Started from the same rearrangement, the perfect supercell gains nothing that matters in PBEsol, so the rearrangement is the defect's own, and reaches too far for this cell.", "The study goes on without counting those runs of the defect, so none of the numbers below is settled. That leaves no calculated state at a charge of −3, though one there may be stable. It may lie far lower, so any formation energy below may be far too high, and any charge beyond those that were calculated is a guess. As the Fermi level rises through the gap, the defect's charge goes from +3 to +1, then −1, then −2. (+3/+1) lies 4.29 eV above the valence-band top and 3.29 eV below the conduction-band bottom. It takes more than one electron at once (negative U), and there the charge +2 lies 0.67 eV higher. (+1/−1) lies 4.95 eV above the valence-band top and 2.62 eV below the conduction-band bottom. It takes more than one electron at once (negative U), and there the charge 0 lies 0.42 eV higher. (−1/−2) lies 6.81 eV above the valence-band top and 0.77 eV below the conduction-band bottom.", "At a charge of +3, it has 7 O at 2.22 to 2.46 Å, and one Rb atom has moved 1.4 Å away from it. At a charge of +1, it has 6 O at 2.16 to 2.46 Å, and one O atom has moved 1.2 Å away from it. At a charge of −1, it has 6 O at 2.14 to 2.38 Å, and one O atom has moved 1.9 Å away from it. At a charge of −2, with one unpaired electron and 70% of the atoms' spin on one Tm and one P, it has 6 O at 2.13 to 2.44 Å and 1 P at 2.55 Å, and one O atom has moved 2.0 Å away from it.", "Formation energy, not settled: 5.09 eV with the Fermi level in mid-gap (−6.27 eV at the valence-band top and 3.86 eV at the conduction-band bottom), under the conditions of growth that favour the defect most, with a chemical potential, counted from the element at 0 K, of −7.38 eV for Tm, in equilibrium with elemental P, solid RbTmP₂O₇ from the Materials Project and solid TmPO₄ from the Materials Project. Under the conditions that favour it least, it costs 4.53 eV more. Where the energy is below zero, the defect would form until it had moved the Fermi level.", "At a charge of −1 the defect can capture a hole from the valence-band top, which frees 4.53 eV. Its luminescence isn't settled, since its levels aren't, so these numbers are only for information. The atoms then move, by 9.6 amu^½ Å in mass-weighted distance, and give 1.97 eV to phonons, so the emission peaks at 2.56 eV. Of that relaxation, 0.41 eV is the correction for the cell's size, mostly for the ions' polarisation beyond it. The motion and its forces are only those within the cell. By the forces that set off that motion, the phonons' mean energy is 51 meV, and so the Huang–Rhys factor is 39. That makes the band 0.75 eV wide at half its height in the cold, and 0.86 eV at 300 K. The two states' parabolas cross 0.83 eV up, which is the classical barrier to capture without light. Any error in HSE06's gap passes into these energies. This capture is at the level (0/−1), 4.53 eV above the valence-band top and 3.04 eV below the conduction-band bottom. That isn't among the levels above, since the state at a charge of 0 misses being stable by 0.42 eV where it comes nearest. In that state, with one unpaired electron and 44% of the atoms' spin on one P, it has 7 O at 2.09 to 2.49 Å, and one O atom has moved 2.1 Å away from it.", "At a charge of +1, −1 and −3 at least one starting structure didn't settle, or rearranged the whole cell, and is left out.", "These further numbers aren't settled. A state at a charge of −3 isn't counted, since the whole cell rearranged. If it is counted, then by r²SCAN's own states, at +3, +2, +1, 0, −1, −2 and −3, (−1/−3) lies 1.48 eV below the conduction-band bottom.", "Each charge's spin was chosen at a k-point that splits degenerate levels, and in PBEsol unless another came close there, so a higher one may be the true one. Only its likeliest places were calculated, so a lower one may have been missed. At a charge of −2 it has pushed one O so far that it may have taken that atom's site, and left that atom as the interstitial. The two may then cost less apart. Only the nearest neighbours are listed, so longer bonds may be left out."]}, "run_times": {"this_property": ["Our DFT code, r²SCAN single point (72 atoms, 18 k-points): 15 s on 16 vCPUs (AMD EPYC).", "Our DFT code, HSE06 single point with band energies (72 atoms, 8 k-points, bands at 1 k-point): 6.5 min on 32 vCPUs (Intel Xeon).", "Our DFT code, r²SCAN single point with band energies (72 atoms, 24 k-points, bands at 4 k-points): 28 s on 16 vCPUs (Intel Xeon).", "Our DFT code, r²SCAN DFPT Γ-point phonons, permittivity and Born charges with their ground state (72 atoms, 18 k-points): 2.2 h on 16 vCPUs (AMD EPYC).", "pydefect, finite-size charge corrections, 20 runs: 2 to 5 s each on 4 vCPUs (Intel Xeon), summing to 69 s.", "Its runs, timed or not, include those on the perfect crystal, and any on an element, but not those behind its hull of competing phases."]}}